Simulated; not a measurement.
{"material": "amorphous SiO₂/largely crystalline HfO₂ with an oxide layer of Be, at 3.6×10¹⁴ cations/cm²", "family": "thinner and thicker dipole layers between amorphous silica and largely crystalline hafnia", "design": {"dopant": "Be", "codopant": null, "share": 50, "cations": 4}, "added_cations_1e14_per_cm2": {"Be": 3.63}, "method": "Learned potentials made this structure. NEP89 quenched the two films, and PET-MAD relaxed them, and then, with every mass set to 25 u, melted the middle of the stack at 5000 K, held it at 3200 K for 4.5 ps, cooled it to 1400 K in 9 ps and then to 100 K, and relaxed it. r²SCAN at 500 eV (PAW, Γ point, dipole correction) then relaxed it for up to 12 steps, towards 0.12 eV/Å. Atoms tagged 0 stayed where the potentials put them, and those tagged 2 moved as one body. The undoped stacks' and crystalline oxides' values were calculated beforehand in the DFT code, with the same PAW files. A threshold shift is the vacuum step of a blank, which is the same stack with a layer of HfO₂, less this stack's. The blank's layer has as many cations as this one. What HSE06 adds to the blank is taken from a blank with eight. No cell was tested for whether bonds still join the silica to the hafnia.", "check_against_measurements": "At this dose the method failed its check. With La, Al and Y, mean shifts from the blank were 0.165 V off, where predicting no shift gives 0.166, though the three came out in the measured order. From the stack with no layer, which wasn't the check's zero, they were 0.05 V off. The measured values were interpolated or scaled from other doses, and the other elements and quantities are unchecked at this one. No measured shift was compared for Be.", "limits": "There is no silicon channel, gate metal or fixed charge, and the layer was put at the interface by hand. The potentials have no explicit long-range electrostatics. PET-MAD's energies favour large dipoles more than r²SCAN's do, so it probably exaggerates differences between layers. The slab's free faces can set its gap. The melt's height is fixed by an assumed volume for each oxide, which the added thickness mostly repeats.", "note": "This is one small glass. Its step scatters from glass to glass by 0.6 to 1.2 V, depending on the layer, so only the mean of many is a prediction. A state's shares are as the DFT code divides it among the atoms, and another division would give other shares.", "zero_of_the_shifts": "The blank only adds HfO₂ to HfO₂, which should shift nothing, yet its vacuum step lies 0.21 ± 0.05 V from that of the stack with no layer, for an unknown cause. So the zero of these shifts is unsure by about that much, and those from the blank were mostly more negative than the measured ones.", "threshold_shift_of_all_cells_V": {"mean": 0.007, "standard_error": 0.064, "cells": 128, "mean_from_the_stack_with_no_layer": 0.22}, "r2SCAN": {"vacuum_step_hafnia_less_silica_eV": -1.644, "slab_gap_eV": 4.25, "highest_filled_state_shares": {"O": 0.93, "Si": 0.03, "Hf": 0.0, "Be": 0.04}, "lowest_empty_state_shares": {"O": 0.41, "Si": 0.0, "Hf": 0.59, "Be": 0.0}, "threshold_shift_V": 0.959, "largest_force_left_eV_per_angstrom": 0.069, "dopants": {"Be": {"effective_coordination_number": 2.95, "oxygen_bond_angstrom": 1.561, "share_of_its_oxygens_on_Si": 0.55, "share_of_its_oxygens_on_Hf": 0.55}}, "Si_O_Si_bridges": 45, "oxygens_on_one_Si": 6, "O_O_bonds": 0}, "structure_from_the_learned_potentials": {"cell_angstrom": [10.5, 10.5, 27.0], "elements": "O O O Si O Si Si Si O O O O O O Si O Si Si O O O O O O Si O Si O O Si Si Si O Si O O O Si Si O O O O O O O O Si O O O Si O Si O O O O O O Si O Si O Si O Si O Si O Si O O O O O O O Hf O O O O O O Hf Hf Hf O Hf O Hf O O Hf O O O O O O O O O O Hf O O Hf O O O O Hf O Hf Hf O O O O Hf O Hf O O Hf O O O Hf Hf O O Hf Hf Hf Hf O Hf Hf O O Hf Be Be O Be Be O O O", "tags": "10100011111111100111100011000101010111110011101110101110000000100111000011211211212212221111122212121121122211221111222221211221111121222221222111111111", "positions_angstrom": [[4.981, 7.664, 11.631], [4.009, 0.845, 5.981], [0.508, 1.259, 12.69], [4.506, 9.771, 6.096], [3.148, 3.468, 6.449], [2.521, 4.906, 7.045], [2.989, 4.878, 9.954], [9.092, 2.958, 9.49], [2.304, 9.344, 12.165], [9.425, 5.416, 11.469], [9.02, 2.794, 12.727], [8.309, 0.546, 11.404], [1.579, 5.477, 10.491], [7.985, 6.517, 13.307], [5.642, 3.29, 12.46], [4.399, 2.02, 8.341], [7.486, 9.611, 6.288], [3.976, 2.162, 9.984], [3.11, 1.311, 13.282], [3.473, 0.77, 10.67], [4.734, 10.029, 12.692], [7.993, 0.663, 6.146], [10.472, 0.589, 6.531], [8.596, 8.468, 5.873], [5.543, 8.652, 12.761], [7.036, 6.245, 10.756], [9.773, 7.464, 6.429], [3.448, 8.718, 5.385], [9.188, 4.302, 8.559], [3.312, 0.141, 12.199], [3.411, 1.947, 7.044], [7.858, 5.619, 12.014], [0.634, 7.739, 5.54], [0.045, 2.672, 12.124], [2.069, 1.305, 7.702], [10.297, 9.146, 12.848], [0.995, 6.832, 12.61], [7.594, 9.659, 10.953], [0.554, 5.485, 11.78], [7.785, 2.893, 10.452], [2.666, 6.396, 6.337], [0.243, 10.16, 8.926], [8.7, 8.839, 10.097], [2.793, 3.275, 10.076], [0.832, 4.054, 12.58], [9.349, 5.873, 6.356], [6.217, 9.791, 10.05], [0.956, 8.41, 12.05], [0.656, 8.13, 10.463], [8.902, 1.745, 8.425], [5.06, 2.866, 10.989], [9.834, 4.478, 7.07], [4.356, 5.498, 10.602], [7.88, 2.046, 11.862], [10.375, 2.737, 10.475], [1.863, 9.152, 7.225], [10.144, 7.732, 8.006], [6.03, 9.548, 5.515], [9.42, 3.087, 6.265], [0.948, 4.583, 7.219], [9.185, 1.55, 6.824], [3.348, 5.159, 8.402], [5.496, 6.661, 10.481], [7.209, 9.273, 7.85], [2.166, 7.961, 6.111], [6.547, 1.951, 12.768], [10.147, 8.702, 9.352], [6.772, 4.45, 12.446], [1.078, 0.036, 7.586], [4.611, 9.432, 7.694], [5.838, 8.989, 8.648], [5.655, 7.423, 9.037], [0.844, 2.67, 15.94], [6.116, 5.938, 15.959], [1.883, 4.323, 21.563], [6.064, 2.559, 16.053], [8.8, 6.019, 15.846], [4.322, 0.814, 21.612], [10.09, 1.013, 16.098], [8.588, 4.373, 17.805], [1.918, 2.576, 19.606], [8.625, 0.652, 17.462], [1.882, 0.822, 21.559], [7.135, 7.817, 21.563], [0.831, 0.878, 17.897], [5.76, 4.317, 20.089], [0.511, 4.319, 20.087], [8.428, 6.066, 21.187], [0.808, 4.299, 17.954], [7.458, 2.564, 17.476], [6.614, 10.142, 15.699], [2.241, 6.03, 17.463], [8.859, 2.706, 15.993], [4.325, 4.316, 21.613], [5.759, 0.815, 20.09], [9.572, 0.818, 21.615], [3.815, 9.559, 15.984], [1.92, 9.567, 19.605], [9.12, 0.298, 14.475], [9.575, 4.318, 21.613], [0.65, 9.554, 16.068], [0.82, 7.812, 17.98], [9.891, 2.57, 19.797], [3.573, 2.434, 15.705], [0.784, 6.076, 16.04], [8.426, 9.565, 21.188], [9.896, 9.571, 19.799], [4.643, 2.565, 19.8], [7.407, 9.505, 17.494], [3.366, 4.232, 17.589], [7.17, 6.068, 19.604], [9.894, 6.068, 19.794], [3.278, 7.769, 17.617], [4.829, 4.274, 16.133], [6.032, 7.881, 17.744], [10.038, 4.337, 16.371], [8.425, 2.567, 21.19], [4.644, 9.564, 19.797], [7.171, 9.562, 19.606], [7.134, 4.32, 21.56], [1.884, 7.816, 21.557], [4.878, 0.793, 16.27], [1.92, 6.064, 19.601], [10.114, 7.76, 16.334], [3.589, 5.98, 15.823], [4.645, 6.065, 19.797], [0.508, 0.821, 20.09], [6.058, 0.741, 17.961], [3.367, 0.834, 17.701], [6.045, 4.314, 17.914], [2.224, 9.561, 17.458], [2.201, 2.517, 17.46], [9.576, 7.816, 21.61], [8.636, 7.835, 17.758], [0.511, 7.817, 20.085], [5.763, 7.815, 20.09], [3.175, 6.065, 21.185], [3.174, 2.567, 21.188], [4.324, 7.815, 21.614], [7.413, 6.047, 17.494], [3.176, 9.564, 21.187], [7.168, 2.566, 19.607], [7.131, 0.816, 21.56], [4.741, 7.634, 16.034], [7.929, 9.813, 14.734], [3.561, 2.459, 14.083], [5.415, 7.993, 14.22], [8.105, 6.946, 14.68], [10.114, 0.1, 13.192], [4.6, 3.576, 13.696], [7.111, 9.04, 12.403], [8.4, 8.411, 15.257]]}, "structure_after_r2SCAN": {"cell_angstrom": [10.5, 10.5, 27.0], "elements": "O O O Si O Si Si Si O O O O O O Si O Si Si O O O O O O Si O Si O O Si Si Si O Si O O O Si Si O O O O O O O O Si O O O Si O Si O O O O O O Si O Si O Si O Si O Si O Si O O O O O O O Hf O O O O O O Hf Hf Hf O Hf O Hf O O Hf O O O O O O O O O O Hf O O Hf O O O O Hf O Hf Hf O O O O Hf O Hf O O Hf O O O Hf Hf O O Hf Hf Hf Hf O Hf Hf O O Hf Be Be O Be Be O O O", "tags": "10100011111111100111100011000101010111110011101110101110000000100111000011211211212212221111122212121121122211221111222221211221111121222221222111111111", "positions_angstrom": [[5.231, 7.618, 11.546], [4.009, 0.845, 5.981], [0.617, 1.186, 12.522], [4.506, 9.771, 6.096], [3.148, 3.468, 6.449], [2.521, 4.906, 7.045], [3.043, 4.833, 9.946], [9.141, 2.958, 9.464], [2.419, 9.223, 12.046], [9.516, 5.322, 11.382], [9.156, 2.754, 12.682], [8.467, 0.549, 11.306], [1.629, 5.426, 10.447], [8.007, 6.642, 12.971], [5.76, 3.251, 12.339], [4.399, 2.02, 8.341], [7.486, 9.611, 6.288], [4.03, 2.118, 9.956], [3.155, 1.242, 13.097], [3.573, 0.675, 10.558], [4.806, 9.959, 12.631], [7.993, 0.663, 6.146], [10.472, 0.589, 6.531], [8.596, 8.468, 5.873], [5.687, 8.629, 12.68], [7.101, 6.014, 10.513], [9.773, 7.464, 6.429], [3.448, 8.718, 5.385], [9.188, 4.302, 8.559], [3.391, 0.041, 12.074], [3.411, 1.947, 7.044], [7.932, 5.556, 11.831], [0.634, 7.739, 5.54], [0.162, 2.625, 12.029], [2.069, 1.305, 7.702], [10.355, 9.076, 12.576], [1.064, 6.774, 12.546], [7.7, 9.672, 10.914], [0.625, 5.42, 11.728], [7.864, 2.906, 10.456], [2.666, 6.396, 6.337], [0.243, 10.16, 8.926], [8.763, 8.769, 10.106], [2.858, 3.233, 10.121], [0.925, 4.003, 12.543], [9.349, 5.873, 6.356], [6.29, 9.77, 10.064], [1.062, 8.317, 11.904], [0.788, 8.036, 10.322], [8.902, 1.745, 8.425], [5.176, 2.803, 10.889], [9.834, 4.478, 7.07], [4.402, 5.459, 10.6], [8.004, 2.021, 11.831], [10.46, 2.737, 10.395], [1.863, 9.152, 7.225], [10.144, 7.732, 8.006], [6.03, 9.548, 5.515], [9.42, 3.087, 6.265], [0.948, 4.583, 7.219], [9.185, 1.55, 6.824], [3.348, 5.159, 8.402], [5.584, 6.562, 10.4], [7.209, 9.273, 7.85], [2.166, 7.961, 6.111], [6.65, 1.911, 12.689], [10.199, 8.677, 9.332], [6.881, 4.416, 12.413], [1.078, 0.036, 7.586], [4.611, 9.432, 7.694], [5.838, 8.989, 8.648], [5.655, 7.423, 9.037], [1.04, 2.49, 15.527], [6.306, 5.763, 15.615], [2.129, 4.125, 21.15], [6.243, 2.379, 15.668], [8.977, 5.862, 15.402], [4.568, 0.616, 21.2], [10.277, 0.827, 15.666], [8.822, 4.195, 17.383], [2.164, 2.378, 19.193], [8.839, 0.447, 17.042], [2.128, 0.624, 21.146], [7.381, 7.619, 21.151], [1.038, 0.684, 17.477], [6.006, 4.119, 19.677], [0.757, 4.121, 19.674], [8.674, 5.868, 20.774], [1.017, 4.108, 17.535], [7.66, 2.363, 17.061], [6.73, 10.003, 15.288], [2.419, 5.832, 17.068], [9.053, 2.521, 15.603], [4.571, 4.118, 21.201], [6.005, 0.617, 19.678], [9.818, 0.62, 21.202], [3.963, 9.363, 15.644], [2.166, 9.369, 19.192], [9.171, 0.169, 14.119], [9.821, 4.12, 21.2], [0.817, 9.368, 15.647], [1.019, 7.619, 17.555], [10.137, 2.372, 19.384], [3.746, 2.271, 15.425], [0.968, 5.887, 15.634], [8.672, 9.367, 20.776], [10.142, 9.373, 19.387], [4.889, 2.367, 19.387], [7.638, 9.306, 17.019], [3.572, 4.057, 17.251], [7.416, 5.87, 19.191], [10.14, 5.87, 19.381], [3.459, 7.579, 17.309], [5.021, 4.105, 15.796], [6.256, 7.702, 17.392], [10.243, 4.148, 15.94], [8.671, 2.369, 20.777], [4.89, 9.366, 19.384], [7.417, 9.364, 19.194], [7.38, 4.122, 21.147], [2.13, 7.618, 21.144], [5.061, 0.608, 15.904], [2.166, 5.866, 19.188], [10.309, 7.577, 15.93], [3.768, 5.8, 15.481], [4.891, 5.867, 19.384], [0.754, 0.623, 19.677], [6.283, 0.55, 17.555], [3.568, 0.642, 17.351], [6.287, 4.11, 17.525], [2.406, 9.391, 17.057], [2.395, 2.332, 17.072], [9.822, 7.618, 21.197], [8.869, 7.62, 17.388], [0.757, 7.619, 19.672], [6.009, 7.617, 19.677], [3.421, 5.867, 20.773], [3.42, 2.369, 20.776], [4.57, 7.617, 21.201], [7.652, 5.854, 17.107], [3.422, 9.366, 20.775], [7.414, 2.368, 19.194], [7.377, 0.618, 21.147], [4.901, 7.442, 15.803], [7.976, 9.63, 14.218], [3.639, 2.389, 13.864], [5.628, 7.855, 14.053], [8.18, 6.856, 14.397], [10.148, 0.03, 12.87], [4.666, 3.535, 13.515], [7.25, 9.18, 12.454], [8.488, 8.312, 15.017]]}, "run_times": ["melt and quench of 2 cells with the learned potential PET-MAD, 64 runs (152 atoms): 2,042 to 4,110 s each on 4 vCPUs (AMD EPYC, Intel Xeon).", "r²SCAN relaxation, 128 runs (152 atoms): 95 to 919 s each on 16 vCPUs (AMD EPYC, Intel Xeon).", "HSE06 single point, 4 runs (152 atoms): 384 to 696 s each on 16 vCPUs (AMD EPYC, Intel Xeon)."]}